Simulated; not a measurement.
{"formula": "VOCl", "space_group": "Pmmn", "property": "relaxed structure and ground state", "method": {"name": "PBE", "program": "VASP 6.6.1", "in_general": "The crystal is relaxed with density functional theory in VASP, a plane-wave PAW code, using PBE, a GGA functional, with spin. DFT starts from a learned potential's guess (PET-MAD or PET-OMat) where that lies near the starting structure, and from the starting structure too where the guess goes far. A few collinear magnetic orders are tried wherever a moment survives, and the relaxation keeps the starting symmetry unless such an order lowers it. All this is at 0 K, for perfectly ordered crystals, without zero-point energy, spin–orbit coupling, a Hubbard U or long-range dispersion forces. VASP gives the energies, forces and stresses, and our own optimiser moves the atoms and the cell, with the stress corrected for the finite cutoff.", "caveats": ["The ground state's runs didn't search the filling of the open d or f shell, so a state of lower energy, perhaps with a gap, may have been missed."]}, "structure": {"origin_choice": 2, "cell": {"a": 3.303, "b": 3.766, "c": 8.982}, "sites": [["V", "2a", 0.25, 0.25, 0.1028], ["O", "2b", 0.25, 0.75, 0.0459], ["Cl", "2b", 0.25, 0.75, 0.7091]], "relaxed_in": "PBE", "starting_structure": "a measured one from the Crystallography Open Database", "before_relaxation": {"space_group": "Pmmn", "origin_choice": 2, "cell": {"a": 3.3, "b": 3.78, "c": 7.91}, "sites": [["V", "2a", 0.25, 0.25, 0.1148], ["O", "2b", 0.25, 0.75, 0.0458], ["Cl", "2b", 0.25, 0.75, 0.6721]]}}, "values": {"volume_Å3_per_atom": 18.62, "density_g_per_cm3": 3.04, "formation_energy_eV_per_atom": -1.813, "band_gap_eV": 0.0, "magnetic_order": "antiferromagnetic", "net_spin_moment_μB_per_formula_unit": 0.0, "largest_atomic_spin_moment_μB": 1.47}, "measured": ["Measured at an unlisted temperature: a = 3.300 Å, b = 3.780 Å and c = 7.910 Å (Haase and Brauer, Acta Crystallographica B 31, 2521, 1975; COD 2106692). The relaxed volume is 13.2% larger. In the measured cell, the relaxed fractional coordinates put every atom within 0.30 Å of its measured place."], "notes_on_the_results": {"notes": ["Relaxed VOCl: space group Pmmn, 6 atoms in the primitive cell, 18.62 Å³ per atom, 3.04 g/cm³", "Neighbours: V has 4 O (2 at 1.95 and 2 at 2.12 Å) and 2 Cl at 2.36 Å [VO₄Cl₂ octahedron, angles 81 to 102°]. O has 4 V (2 at 1.95 and 2 at 2.12 Å). Cl has 2 V at 2.36 Å (89° apart). The shortest V–V distance is 3.11 Å.", "The strongest bonds, judged by their lengths, form layers, and the shortest contact between those is Cl–Cl at 4.52 Å.", "DFT ends in this structure both from the starting structure and from a learned potential's guess.", "Formation energy: −1.813 eV per atom, from bcc V (space group Im-3m), O₂ molecules and Cl₂ molecules.", "Magnetism: undecided, since the lowest states are too close to rank with confidence. One has a net moment of 2.0 μB per formula unit, and the results here are for another, which is antiferromagnetic, with no net moment. Spins are opposed in 1/4 of the V–V pairs at 3.11 Å and in half at 3.30 Å. The spins form (102) layers 2.7 Å apart, two up and two down. The pairs that O bridges at over 140° are V–O–V at 3.77 Å (150°), all parallel. The moments within atomic spheres, whose radii are about 0.4 of each atom's shortest bond and so grow with it, are V ±1.46, O ±0.03 μB.", "This is the lowest state found from 15 collinear starts. On the structure relaxed from parallel spins, rougher runs with fewer k-points give the states these energies in meV per V, by the share of V–V pairs that are opposed: none at 3.10 Å, none at 3.78 Å and all at 7.53 Å, −0.1; parallel, 0; this order (1/4 at 3.10 Å, none at 3.78 Å and 3/4 at 7.53 Å), +6.3; all at 3.10 Å, none at 3.78 Å and none at 7.53 Å, +15.0; half at 3.10 Å, all at 3.78 Å and half at 7.53 Å, +42. With each relaxed and with the full k-points, this state lies 3.4 meV per V below parallel spins. The order that is lowest in the list ends 3.3 meV per V above this one. The list leaves out further states, from +15.2 up.", "This order shifts atoms by up to 0.05 Å, which is averaged out in the structure above. Before that averaging, half of V has 4 O (2 at 1.95, 1 at 2.11 and 1 at 2.12 Å) and half has 4 O (2 at 1.95, 1 at 2.13 and 1 at 2.14 Å).", "Band gap (PBE): none, so it is a metal. The density of states at the Fermi level, averaged over about 0.1 eV, is 0.70 per eV per atom."]}, "run_times": {"this_calculation": ["VASP, PBE single point, 19 runs (light settings): from 20 s (6 atoms, 120 k-points) to 2.2 min (12 atoms, 64 k-points, spin-polarised) on 16 vCPUs, summing to 18 min.", "VASP, PBE single point, 3 runs (24 atoms, 32 k-points, spin-polarised, light settings): 3.0 to 4.1 min each on 32 vCPUs (AMD EPYC), summing to 11 min.", "The learned potential PET-OMat, finite-difference Hessian to precondition DFT's relaxation, 10 runs: from 8 s (6 atoms) to 12 s (24 atoms) on 4 vCPUs (AMD EPYC), summing to 95 s.", "VASP, PBE relaxation, 8 runs (spin-polarised): from 3.0 min (6 atoms, 72 k-points, 8 steps) to 15 min (12 atoms, 96 k-points, 9 steps) on 16 vCPUs, summing to 53 min.", "VASP, PBE relaxation, 2 runs (24 atoms, spin-polarised): 16 min (128 k-points, 2 steps) and 77 min (48 k-points, 11 steps) on 32 vCPUs.", "VASP, PBE single point with band energies (24 atoms, 128 k-points, bands at 90 k-points, spin-polarised): 43 min on 32 vCPUs (AMD EPYC).", "Together these used 98 vCPU-hours."]}}